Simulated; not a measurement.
{"formula": "Zr2InC", "space_group": "P6_3/mmc", "property": "relaxed structure and ground state", "method": {"name": "r²SCAN", "program": "dft", "in_general": "The crystal is relaxed with density functional theory in a plane-wave PAW code, using r²SCAN, a meta-GGA functional, with spin. DFT starts from a learned potential's guess (PET-MAD or PET-OMat) where that lies near the starting structure, and from the starting structure too where the guess goes far. A few collinear magnetic orders are tried wherever a moment survives, and the relaxation keeps the starting symmetry unless such an order lowers it. All this is at 0 K, for perfectly ordered crystals, without zero-point energy, spin–orbit coupling, a Hubbard U or long-range dispersion forces."}, "structure": {"cell": {"a": 3.363, "c": 15.029}, "sites": [["Zr", "4f", "1/3", "2/3", 0.5824], ["In", "2c", "1/3", "2/3", 0.25], ["C", "2a", 0, 0, 0]], "relaxed_in": "r²SCAN", "starting_structure": "a calculated one from the Materials Project", "before_relaxation": {"space_group": "P6_3/mmc", "cell": {"a": 3.363, "c": 15.034}, "sites": [["Zr", "4f", "1/3", "2/3", 0.5823], ["In", "2c", "1/3", "2/3", 0.25], ["C", "2a", 0, 0, 0]]}}, "values": {"volume_Å3_per_atom": 18.41, "density_g_per_cm3": 6.98, "formation_energy_eV_per_atom": -0.832, "cohesive_energy_eV_per_atom": 6.18, "band_gap_eV": 0.0, "magnetic_order": "none"}, "notes_on_the_results": {"notes": ["Relaxed Zr₂InC: space group P6_3/mmc, 8 atoms in the primitive cell, 18.41 Å³ per atom, 6.98 g/cm³", "Neighbours: Zr has 3 C at 2.30 Å, 9 Zr (3 at 3.15 and 6 at 3.36 Å) and 3 In at 3.18 Å. In has 6 Zr at 3.18 Å and 6 In at 3.36 Å [anticuboctahedron]. C has 6 Zr at 2.30 Å [CZr₆ octahedron, angles 86 to 94°].", "Formation energy: −0.832 eV per atom, from ω-Zr (space group P6/mmm, lower in r²SCAN than its usual form), tetragonal In (space group I4/mmm) and graphite (space group P6_3/mmc).", "Magnetism: no moments. No lower state came from starting with parallel spins.", "Band gap (r²SCAN): none, so it is a metal. The density of states at the Fermi level, averaged over about 0.1 eV, is 0.26 per eV per atom."]}, "run_times": {"this_calculation": ["r²SCAN single point, 5 runs (8 atoms): from 6 s (363 k-points, light settings) to 12 s (900 k-points) on 4 vCPUs (AMD EPYC), summing to 44 s.", "r²SCAN relaxation (8 atoms, 363 k-points, 5 steps): 11 s on 4 vCPUs (AMD EPYC).", "r²SCAN single point with band energies (8 atoms, 432 k-points, bands at 148 k-points): 16 s on 4 vCPUs (AMD EPYC).", "Together these used 4.7 vCPU-minutes."]}}